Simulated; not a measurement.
{"formula": "Rb2PrPmSe4", "space_group": "P2/m", "property": "Bader charges", "method": {"name": "r²SCAN+rVV10, with Bader's analysis of the density", "program": "our DFT code", "known_error": "In our tests on ten compounds of lanthanides with 4f in the core, our DFT code's charge on the lanthanide was 0.03 to 0.08 e higher than VASP's, and no other element's differed by more."}, "notes": ["A Bader charge is not an oxidation state: in a salt it's usually smaller, and in an alloy it also counts how the atoms share the space.", "Our own script averages the atoms' charges, and gives any maximum of the density on a bond between two like atoms of a non-metal or metalloid to those atoms.", "The remaining notes are on the crystal's structure and ground state.", "Pr and Pm are calculated as trivalent, with their 4f electrons held in the core, so those moments and levels are left out. Their PAW files are pslibrary's, regenerated with an added f projector that was set by agreement with VASP.", "The gap in r²SCAN+rVV10 is usually too narrow, but the 4f levels that are left out, above all Pr's and Tb's, can really lie inside a wide gap, and make the real one narrower still."], "structure": {"cell": {"a": 7.513, "b": 4.337, "c": 8.301, "beta": 107.55}, "sites": [["Rb", "1a", 0, 0, 0], ["Rb", "1e", 0.5, 0.5, 0], ["Pr", "1f", 0, 0.5, 0.5], ["Pm", "1g", 0.5, 0, 0.5], ["Se", "2m", 0.2382, 0, 0.7046], ["Se", "2n", 0.2689, 0.5, 0.297]], "relaxed_in": "r²SCAN+rVV10", "starting_structure": "a calculated one from the Alexandria database"}, "values": {"mean_charges_e": {"Rb": 0.79, "Pr": 1.9, "Pm": 1.89, "Se": -1.34}, "mean_basin_volumes_Å3": {"Rb": 28.6, "Pr": 20.9, "Pm": 19.6, "Se": 40.0}}, "ground_state": {"method": "r²SCAN+rVV10", "program": "our DFT code", "energy_above_hull_meV_per_atom": 1, "magnetic_order_without_4f_moments": "none"}, "run_times": {"this_property": ["Our DFT code, r²SCAN+rVV10 single point with Bader charges (8 atoms, 144 k-points): 51 s on 4 vCPUs (Intel Xeon)."]}}